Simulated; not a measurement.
{"formula": "CaLaS2", "space_group": "P4/mmm", "property": "relaxed structure and formation energy", "method": {"name": "r²SCAN", "program": "dft", "known_error": "On compounds other than oxides and halides in our tests, it missed measured formation enthalpies by 0.06 eV per atom and volumes by 1.6% on average. Its competing phases and elements may have used any of our builds. Put on one zero, their energies agreed within 0.13 meV per atom in nine of ten, but about one magnetic run in fifty ended in another state."}, "notes": ["A learned potential took the relaxation's first steps, and DFT finished it. No distortion of lower symmetry was looked for, except any that an order of spins or orbitals brings, so the crystal may be unstable against one.", "The hull is built from a list of measured and predicted phases of these elements, in the same method. Most of those were relaxed by a learned potential and then loosely by DFT, which in a few left the potential's cell as it was.", "The states at the Fermi level are averaged over about 0.1 eV.", "A label such as S1 counts that element's sites, in the structure's order.", "The formation energy is relative to fcc Ca, double hcp La and orthorhombic S₈.", "Our list of phases has no other structure of this formula, so none was compared."], "values": {"formation_energy_eV_per_atom": -2.396, "energy_above_hull_meV_per_atom": 52, "cohesive_energy_eV_per_atom": 5.38, "band_gap_eV": 0.0, "states_at_fermi_level_per_eV_per_atom": 0.31, "unenhanced_sommerfeld_coefficient_mJ_per_K2_per_mol_of_atoms": 0.73, "density_g_per_cm3": 4.12, "volume_Å3_per_atom": 24.5, "magnetic_order": "none", "dimensions_of_bonding": 3, "is_polar": false, "nearest_neighbours_Å": {"Ca–S": 2.9, "La–S": 2.9}, "neighbours": {"Ca": "6 S (4 at 2.90 and 2 at 2.91 Å) [CaS₆ octahedron]", "La": "6 S (4 at 2.90 and 2 at 2.91 Å) [LaS₆ octahedron]", "S1": "4 La at 2.90 Å and 2 Ca at 2.91 Å", "S2": "4 Ca at 2.90 Å and 2 La at 2.91 Å"}, "lowest_mixture_of_other_formulas": [{"formula": "CaS", "space_group": "Fm-3m", "share_of_atoms": 0.5, "formation_energy_eV_per_atom": -2.461, "structure_is_from": "the Materials Project"}, {"formula": "LaS", "space_group": "Fm-3m", "share_of_atoms": 0.5, "formation_energy_eV_per_atom": -2.435, "structure_is_from": "the Materials Project"}], "energy_above_that_mixture_meV_per_atom": 52}, "structure": {"cell": {"a": 4.103, "c": 5.821}, "sites": [["Ca", "1a", 0, 0, 0], ["La", "1d", 0.5, 0.5, 0.5], ["S", "1b", 0, 0, 0.5], ["S", "1c", 0.5, 0.5, 0]], "relaxed_in": "r²SCAN", "before_relaxation": {"source": "a calculated one from the Open Quantum Materials Database", "space_group": "P4/mmm", "cell": {"a": 4.098, "c": 5.806}, "sites": [["Ca", "1a", 0, 0, 0], ["La", "1d", 0.5, 0.5, 0.5], ["S", "1b", 0, 0, 0.5], ["S", "1c", 0.5, 0.5, 0]]}}, "notes_on_the_results": {"notes": ["Through its 6 S, Ca shares edges with 4 Ca and 8 La, and corners with 6 Ca (Ca–S–Ca 180°). Through its 6 S, La shares edges with 8 Ca and 4 La, and corners with 6 La (La–S–La 180°).", "No lower state came from starting with parallel spins."]}, "run_times": {"relaxation_and_ground_state": ["The learned potential PET-MAD, first guess at the structure, which DFT may not use (4 atoms): 12 s on 4 vCPUs (AMD EPYC).", "r²SCAN single point, 4 runs (4 atoms): from 6 s (360 k-points, light settings) to 9 s (360 k-points, spin-polarised, light settings) on 4 vCPUs (AMD EPYC), summing to 31 s.", "r²SCAN relaxation (4 atoms, 392 k-points, 4 steps): 9 s on 4 vCPUs (AMD EPYC).", "r²SCAN relaxation (4 atoms, 2,048 k-points, 4 steps): 13 s on 16 vCPUs (AMD EPYC).", "r²SCAN single point with band energies (4 atoms, 490 k-points, bands at 205 k-points): 10 s on 4 vCPUs (AMD EPYC).", "Together these used 7.6 vCPU-minutes."]}}